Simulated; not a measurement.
{"formula": "FrReBr6", "space_group": "C2/c", "property": "electric field gradients and quadrupole couplings", "method": {"name": "r²SCAN+rVV10", "program": "dft", "known_error": "In our tests on 74 crystals, none a known magnet or with a U, 83 quadrupole couplings lay typically 10% from the measured ones, but small ones can be far off, and in four salts with nearly degenerate d orbitals Fe's Mössbauer splittings were mostly 1.6 to 3 times too large."}, "notes": ["The gradients are for atoms at rest. Vzz is the tensor's principal value of largest size. A coupling is the size of eQVzz/h, for the isotope's tabulated quadrupole moment Q (Stone, IAEA, INDC(NDS)-0833, 2021). A site's number counts its element's sites in the structure's order. The gradients are calculated with harder PAW data than usual, which can change the gradients at elements other than Re by about a tenth.", "Spin–orbit coupling is left out, which can move the gradients at and beside Re. In our tests it moved some heavy elements' by next to nothing, and Bi's in Bi₂Se₃ by over half.", "The gradients are those of the magnetic state, whose order, uneven filling of the orbitals or slight distortion can give a site a gradient or an asymmetry that the structure's symmetry forbids. Where it makes a site's atoms differ, the largest is given. An NQR line leaves out the hyperfine field of that order, which would split it.", "The remaining notes are on the crystal's structure and ground state.", "Nearly all the compounds of Fr from which the hull is built are copies of like elements' compounds, so a missing competing phase is likelier than usual.", "Without a U, r²SCAN+rVV10 can turn an insulating oxide or halide with moments into a metal.", "The magnetic orders were compared without spin–orbit coupling, which is strong on Re, and can change which is lowest.", "r²SCAN+rVV10 can give a metal moments that are too large, or that the real one lacks, and can choose the wrong order."], "caution": "Some of these results are doubtful; see the notes after them.", "values": {"sites": {"Fr": {"Vzz_1e21_V_per_m2": -3.77, "asymmetry": 0.01}, "Re": {"Vzz_1e21_V_per_m2": 8.63, "asymmetry": 0.51, "Vzz_axis": "at 76° to its shortest bond (to Br)", "isotope": "187Re", "quadrupole_coupling_size_MHz": 405, "highest_NQR_line_MHz": 116}, "Br1": {"Vzz_1e21_V_per_m2": 31.3, "asymmetry": 0.15, "isotope": "79Br", "quadrupole_coupling_size_MHz": 233, "highest_NQR_line_MHz": 117}, "Br2": {"Vzz_1e21_V_per_m2": 28.6, "asymmetry": 0.43, "isotope": "79Br", "quadrupole_coupling_size_MHz": 213, "highest_NQR_line_MHz": 110}, "Br3": {"Vzz_1e21_V_per_m2": 32.1, "asymmetry": 0.16, "isotope": "79Br", "quadrupole_coupling_size_MHz": 240, "highest_NQR_line_MHz": 120}}}, "structure": {"cell": {"a": 12.437, "b": 6.487, "c": 12.871, "beta": 101.55}, "sites": [["Fr", "4e", 0, 0.1013, 0.25], ["Re", "4c", 0.25, 0.25, 0], ["Br", "8f", 0.0755, 0.3939, 0.898], ["Br", "8f", 0.1518, 0.0648, 0.5379], ["Br", "8f", 0.2127, 0.4186, 0.1629]], "relaxed_in": "r²SCAN+rVV10", "starting_structure": "a guess, made by putting other elements into another crystal's structure, with its cell estimated from like compounds, by learned potentials and a fit to DFT's volumes"}, "ground_state": {"method": "r²SCAN+rVV10", "program": "dft", "energy_above_hull_meV_per_atom": 13, "magnetic_order": "ferromagnetic"}, "notes_on_the_results": {"notes": ["By Löwdin's projections, Re's d orbitals hold 5.38 electrons, and dxy + dx²−y² − (dxz + dyz)/2 − dz² is +0.11, with z along the axis of Vzz. These counts move charge from anions to cations, so they compare only between sites with like neighbours, and to about 0.03 electron. A positive imbalance makes Vzz more positive, but uneven p orbitals, which aren't counted, often outweigh it.", "At Fr, Br1, Br2 and Br3, a coarser mesh of k-points may change the gradient by up to a quarter, or by 0.04 × 10²¹ V/m² where it is small."]}, "run_times": {"this_property": ["r²SCAN+rVV10 single point with electric field gradients (16 atoms, 384 k-points, spin-polarised, 800 eV cutoff): 9.3 min on 32 vCPUs (Intel Xeon).", "r²SCAN+rVV10 single point with electric field gradients (16 atoms, 180 k-points, spin-polarised, 800 eV cutoff): 10 min on 16 vCPUs (Intel Xeon).", "r²SCAN+rVV10 single point (16 atoms, 192 k-points, spin-polarised): 2.1 min on 16 vCPUs (Intel Xeon).", "Together these used 8.2 vCPU-hours."]}}